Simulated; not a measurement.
{"formula": "Ba2PdZn3Ga4", "space_group": "P-4m2", "property": "Bader charges", "method": {"name": "r²SCAN, with Bader's analysis of the density", "program": "our DFT code", "known_error": "In our tests on over 100 crystals, our DFT code's and VASP's mean charges of an element differed by 0.01 e in the median, and by about 0.3 e at most, in perchlorates, where our DFT code's match a calculation with all the electrons."}, "notes": ["Sites are numbered by element in the order of the structure's list, and are given only where an element's atoms differ by 0.05 e or more.", "A Bader charge is not an oxidation state: in a salt it's usually smaller, and in an alloy it also counts how the atoms share the space.", "Our own script averages the atoms' charges, and gives any maximum of the density on a bond between two like atoms of a non-metal or metalloid to those atoms.", "Electrons between the atoms, as in an electride, count as an atom's unless the density has a maximum there."], "structure": {"cell": {"a": 4.525, "c": 10.672}, "sites": [["Ba", "2g", 0, 0.5, 0.2468], ["Pd", "1a", 0, 0, 0], ["Zn", "1b", 0.5, 0.5, 0], ["Zn", "2g", 0, 0.5, 0.6296], ["Ga", "1c", 0.5, 0.5, 0.5], ["Ga", "1d", 0, 0, 0.5], ["Ga", "2g", 0, 0.5, 0.8867]], "relaxed_in": "r²SCAN", "starting_structure": "a calculated one from the Alexandria database"}, "values": {"mean_charges_e": {"Ba": 1.23, "Pd": -0.76, "Zn": -0.26, "Ga": -0.23}, "charges_of_unlike_sites_e": {"Zn1": -0.14, "Zn2": -0.31, "Ga1": -0.28, "Ga2": -0.3, "Ga3": -0.18}, "mean_basin_volumes_Å3": {"Ba": 26.0, "Pd": 22.8, "Zn": 19.5, "Ga": 21.3}}, "ground_state": {"method": "r²SCAN", "program": "our DFT code", "energy_above_hull_meV_per_atom": 53, "magnetic_order": "none"}, "run_times": {"this_property": ["Our DFT code, r²SCAN single point with Bader charges (10 atoms, 384 k-points): 41 s on 4 vCPUs (AMD EPYC)."]}}